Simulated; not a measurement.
{"fragment": "Al(CH3)2Cl", "formula": "AlC2H6Cl", "covered_by": "acac*, 5 in the cell, or 2.5 a nm²", "abbreviations": {"acac": "acetylacetonate, C5H7O2"}, "face": "Al₃Sc(111)", "about": "Part of a network of reactions for the thermal atomic layer deposition of Al3Sc on itself. The slab was cut from the crystal at rev-vdW-DF2's lattice (a = 4.094 Å), and is 7.3 Å thick, with its lowest 50% of atoms held and Al and Sc outermost. In rev-vdW-DF2 it had the lowest surface energy of 9 endings of 5 low-index faces that aren't polar, each in its smallest cell, at chemical potentials midway between those of the film's equilibria with its two neighbouring solids. In rev-vdW-DF2's tests of this slab with Cl, CO and an adatom, a finer k-mesh than the energies' moved an energy of adsorption by up to 0.03 eV (2.3%), a wider cell (where the site was the same) by 0.04 eV (2.8%), and more held layers by 0.11 eV (7.6%), where the percentages are of those energies' mean size.", "method": "Plane-wave PAW DFT in our DFT code. rev-vdW-DF2 made the structures and vibrations, from starts that learned potentials proposed, and r²SCAN+rVV10, optB88-vdW and RPBE are single points on those structures. optB88-vdW is close kin to rev-vdW-DF2, so their agreement shows little. RPBE has no dispersion, so it binds large fragments too weakly, to the slab and to each other. A star marks what is adsorbed. Energies are electronic, with no zero-point energy unless they say so. PET-MAD ran with D3 dispersion. The slab is Al84Sc28, with its lowest 56 atoms held, in a cell of 2.03 nm² by 27.5 Å, with a dipole correction. Its k-mesh is 2×2 shifted for structures and 2×2 shifted for energies, which are extrapolated from a Gaussian smearing of 0.2 eV. Each energy had a search for lower electronic states. rev-vdW-DF2's also tested for a magnet, and the other methods have spin only where it found one. In a bond or a structure the slab's atoms are marked (s) and the layer's (l), and z is from the slab's highest atom under the layer alone. Atoms count as bonded within 1.22 times the sum of their covalent radii plus 0.1 Å, and hollows of different stacking aren't told apart. Wavenumbers are with the slab held still, so by the reduced mass the stretch of a bond to one of its atoms is too low, by up to about half where that atom is much the lighter. The layer is held still too, so the stretch of a heavy atom's bond to one of its light atoms can be several times too low. The layer's copies are spectators, and whatever the equation names is added to them. Every structure has that same count, which stay whole on the slab but are arranged anew, and its energy is taken against the layer alone, as its own search arranged it, which needn't be the lowest way. What is added can squeeze the spectators into the rest of a small cell, which can cost more than on a wide face at this coverage. Only a metal atom that is added, bare or in a complex, may bond to spectators, and not if one of its ligands is their like. Any other bond to one counts as another species, and so as another step. Whether such a layer would form, or last at a process's temperature, isn't tested here.", "the_layer_alone_in_rev-vdW-DF2": {"copies_by_their_bonds": {"C to 1 Al; O to 1 Al and 1 Sc (×2)": 3, "C to 1 Al; O to 1 Al and 1 Sc; O to 2 Al and 1 Sc": 1, "O to 1 Al and 1 Sc; O to 1 Sc": 1}}, "known_errors": ["Against 9 binding energies of H, O and small molecules on Ru, Rh and Ir, derived from measurements, the mean absolute error was 0.33 eV (29% of the mean size) in rev-vdW-DF2, 0.49 (43%) in r²SCAN+rVV10, 0.33 (29%) in optB88-vdW and 0.29 (25%) in RPBE. In rev-vdW-DF2, all of them were too strong. RPBE's error is mostly that of NH₃ and two alkanes, which it binds too weakly or not at all. In rev-vdW-DF2, 7 differences between them of over 0.2 eV (0.61 on average) were 25% off, and 100% had the right sign. So rev-vdW-DF2 missed our pass mark (0.2 eV and 25%, with differences under 50% off and 85% right in sign). Trends between faces are barely tested. No measured case had a halogen, a precursor or a large ligand, or was on Mo or a compound.", "In all 26 whole reactions that were checked against tabulated enthalpies (of metal halides, carbonyls and RuO₄), all four methods put the way from the gaseous precursor to the film too far uphill, by a mean 1.6 to 1.9 eV a molecule (47% to 57% of the mean size). Their spread doesn't show this error, and how it's shared among the steps is unknown.", "That check is of clean faces. Among spectators only two values were checked, water's binding among O on Ru and CO's barrier to burning among O on Rh (with 0.44 of a layer, against the measured 0.5), and the mean absolute error was 0.18 eV (20% of the mean size) in rev-vdW-DF2, 0.33 (37%) in r²SCAN+rVV10, 0.18 (21%) in optB88-vdW and 0.27 (30%) in RPBE. These are too few for a pass.", "A lower arrangement may exist. A fragment that is no step's reactant has seldom had such a start.", "Of 161 random states and tops on covered faces, a search twice as long from another seed found one lower by over 0.1 eV for 29 (18%), by 1.12 eV at most, and only a higher one for 25. It found one for 1 of the 2 that had none.", "In 14 random cases with no spin in the narrower cells, VASP's r²SCAN+rVV10 gave the saddles' heights over their two ends within 0.008 eV of this program's on average (1.0% of their mean size), and 0.04 eV at worst."], "search": "The learned potential PET-MAD relaxed 56 starts, and then 32 changes to the lowest. The starts brought the free molecule down onto the layer or into a hole in it, or took its poses from the clean face, so a lower form may lie behind a barrier. Some were set aside, as it broke up (2 starts); a spectator broke up (1 start). Another learned potential relaxed the lowest again. DFT relaxed 5 of the proposed structures.", "reaction": "Al(CH3)2Cl(g) → Al(CH3)2Cl*", "its_energy_eV": {"covered": {"rev-vdW-DF2": -1.34, "r²SCAN+rVV10": -1.25, "optB88-vdW": -1.48, "RPBE": -0.81, "range": "0.67 eV, 55% of their mean size (0.23 eV without RPBE)", "signs": "agree"}, "clean": {"rev-vdW-DF2": -1.43, "r²SCAN+rVV10": -1.5, "optB88-vdW": -1.48, "RPBE": -0.59}}, "rise_from_the_clean_face_eV": {"rev-vdW-DF2": 0.09, "r²SCAN+rVV10": 0.25, "optB88-vdW": 0.0, "RPBE": -0.22, "range": "0.47 eV, 336% of their mean size (0.25 eV without RPBE)", "signs": "differ, but only by RPBE's"}, "entrance": "PET-MAD pressed the molecule through the layer onto the slab and lifted it off in several ways, and DFT relaxed only the highest point of the lowest one or two, with the height of its centre held and springs that keep its bonds from stretching far, which can raise it. A point whose layer then moved by over 0.8 Å is passed over, so the easiest way in may be lower. It lay 6.3 Å from the slab, and at -0.11 eV against the free molecule in rev-vdW-DF2. So no clear barrier over the gas was seen, but the potential may hide one further in. The layer moved by up to 0.5 Å in that relaxation, so a point further in may lie higher.", "in_rev-vdW-DF2": {"bonded": "Al to 1 Al and 1 Sc; Cl to 1 Sc", "bonded_on_the_clean_face": "Al to 2 Al and 1 Sc; Cl to 1 Sc", "bonds_to_the_slab_Å": {"Al1–Al(s)": [2.69], "Al1–Sc(s)": [3.37], "Cl10–Sc(s)": [2.67]}, "own_bonds_Å": {"Al1–C2": 1.98, "Al1–C6": 1.98, "Al1–Cl10": 2.32}, "bader_charge_e": -0.32, "bader_charges_e": {"Al1": 2.02, "C2": -0.69, "C6": -0.69, "Cl10": -0.84}, "work_function_eV": {"the_layer_alone": 3.25, "with_it": 3.18}, "wavenumbers_cm-1": "64 81 95 101 118 132 141 149 168 193 218 293 563 570 604 648 661 712 1147 1154 1384 1392 1397 1414 2905 2908 2971 2973 3016 3042", "to_the_nearest_spectators_Å": ["H3–H(l) 2.26", "H7–C(l) 2.53", "Cl10–H(l) 2.61"], "structure_Å": "Al1 0.00 0.00 2.32; C2 1.36 1.01 3.35; H3 1.81 1.86 2.82; H4 2.18 0.33 3.63; H5 0.90 1.38 4.29; C6 -0.40 -1.76 3.12; H7 -1.20 -2.30 2.60; H8 -0.70 -1.63 4.18; H9 0.50 -2.41 3.09; Cl10 -1.97 1.23 2.40; Sc(s) -1.53 1.62 -0.20; Al(s) 0.67 -0.21 -0.28; H(l) 2.11 3.37 4.47; C(l) -2.64 -4.32 3.14; H(l) -1.62 3.76 2.88"}, "notes": ["Some of the clean face's values are from a cell of another width.", "Al(CH3)2Cl* is bound differently on the clean face (Al to 2 Al and 1 Sc; Cl to 1 Sc), so the two faces' values are of unlike states."], "doubts": ["Some of these results are doubtful; see the notes after them."], "notes_on_the_results": {"doubts": ["In rev-vdW-DF2 2 of 5 starts of Al(CH3)2Cl* on the clean face didn't stay as they were. The lowest of those became Al(CH3)2* + Cl*, 0.12 eV below the given state, which may be short-lived."]}, "run_times": ["a search for a fragment's layers with the learned potential PET-MAD (252 atoms): 11,792 s on 16 vCPUs (AMD EPYC).", "anneals by molecular dynamics, and relaxations with a learned potential, and not DFT (182 atoms): 120 s on one shared H100.", "relaxations with a learned potential, and not DFT, 2 runs (182 to 192 atoms): 2 to 3 s each on one shared H100.", "rev-vdW-DF2 relaxation of a slab in our DFT code, 9 runs (182 to 192 atoms): 227 to 1,968 s each on 16 vCPUs (AMD EPYC, Intel Xeon).", "rev-vdW-DF2 single point on a slab in our DFT code, with a search for lower electronic states, 6 runs (182 to 192 atoms): 51 to 732 s each on 16 vCPUs (AMD EPYC, Intel Xeon).", "a search for a fragment's poses with the learned potential PET-MAD (122 atoms): 1,122 s on 16 vCPUs (AMD EPYC).", "a search for a fragment's poses among spectators with the learned potential PET-MAD (192 atoms): 2,650 s on 16 vCPUs (AMD EPYC).", "r²SCAN+rVV10 single point on a slab in our DFT code, with a search for lower electronic states, 4 runs (182 to 192 atoms): 150 to 333 s each on 16 vCPUs (AMD EPYC, Intel Xeon).", "optB88-vdW single point on a slab in our DFT code, with a search for lower electronic states, 4 runs (182 to 192 atoms): 82 to 124 s each on 16 vCPUs (AMD EPYC, Intel Xeon).", "RPBE single point on a slab in our DFT code, with a search for lower electronic states, 4 runs (182 to 192 atoms): 38 to 99 s each on 16 vCPUs (AMD EPYC, Intel Xeon).", "rev-vdW-DF2 force constants of an adsorbate by finite differences in our DFT code, 2 runs (192 atoms): 949 to 1,775 s each on 16 vCPUs (AMD EPYC, Intel Xeon).", "rev-vdW-DF2 relaxation with a molecule's height held in our DFT code, with the learned potential PET-MAD choosing the steps, 2 runs (192 atoms): 388 to 410 s each on 16 vCPUs (AMD EPYC, Intel Xeon)."]}